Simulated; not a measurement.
{"formula": "TaRuAs", "space_group": "F-43m", "property": "orbital make-up of the electronic states", "method": {"name": "r²SCAN, with Löwdin's projections of the states", "program": "our DFT code", "known_error": "In our tests on 61 crystals, our DFT code and VASP agreed within 0.05 eV on a centre and 1 point on a share nine times in ten, but another choice of orbitals often changes a share by 10 to 60% of itself, and typically moves a centre by 0.1 eV, or by 0.3 for an early metal's d and 0.7 for a metal's p."}, "notes": ["Our DFT code projects the states on free atoms' orbitals, made orthogonal by Löwdin's method, and our own script averages over energy, so counts and shares are approximate.", "A shell's centre is the mean energy of the middle 80% of its filled states, over all its element's atoms, and its marks are the means around their 10% and 90% points. Its count includes its share of the bonds, so a formally empty shell has one too.", "Energies are from the valence-band top, and states are counted down to −12 eV, or −17 for Ta 5d, As 4s and As 4p. A shell may have gaps between its marks, so its centre is a mean and needn't be a level. Weight in a distant band can pull a mark far out, and the centre too.", "The shares of the highest filled and the lowest empty state are means over any states that are degenerate with them. Those within 0.3 eV can differ, since a flatter band nearby can outweigh that state.", "The rest of the states lies in shells that aren't named, such as most elements' outer s, or in no orbital, as between the atoms. Most metals' empty p shells aren't projected on, so their neighbours' counts and shares take in part of that weight.", "These states are calculated without spin–orbit coupling, which would split Ta 5d."], "structure": {"cell": {"a": 5.934}, "sites": [["Ta", "4a", 0, 0, 0], ["Ru", "4c", 0.25, 0.25, 0.25], ["As", "4b", 0.5, 0.5, 0.5]], "relaxed_in": "r²SCAN", "starting_structure": "a calculated one from the Alexandria database"}, "values": {"filled_shells": {"Ta 5d": {"electrons_per_atom": 3.8, "centre_eV": -2.35, "lower_mark_eV": -5.9, "upper_mark_eV": -0.6}, "Ru 4d": {"electrons_per_atom": 7.4, "centre_eV": -2.64, "lower_mark_eV": -5.0, "upper_mark_eV": -0.9}, "As 4s": {"electrons_per_atom": 1.5, "centre_eV": -11.82, "lower_mark_eV": -12.3, "upper_mark_eV": -8.0}, "As 4p": {"electrons_per_atom": 3.6, "centre_eV": -4.06, "lower_mark_eV": -5.9, "upper_mark_eV": -0.9}}, "shares_within_0.3_eV_of_the_valence_band_top_percent": {"Ru 4d": 51, "Ta 5d": 25, "As 4p": 16, "the rest": 7}, "shares_within_0.3_eV_of_the_conduction_band_bottom_percent": {"Ta 5d": 77, "As 4s": 8, "Ru 4d": 3, "As 4p": 2, "the rest": 11}, "shares_of_the_highest_filled_state_percent": {"Ru 4d": 56, "Ta 5d": 22, "As 4p": 15, "the rest": 7}, "shares_of_the_lowest_empty_state_percent": {"Ta 5d": 98, "the rest": 2}}, "ground_state": {"method": "r²SCAN", "program": "our DFT code", "energy_above_hull_meV_per_atom": 0, "magnetic_order": "none"}, "notes_on_the_results": {"notes": ["The remaining notes are on the crystal's structure and ground state.", "At its size, the gap in r²SCAN is typically 20 to 40% too narrow, by our tests, and can be under half the real one."]}, "run_times": {"this_property": ["Our DFT code, r²SCAN single point with density of states (3 atoms, 9×9×9 k-mesh, 16×16×16 k-mesh for the density of states): 8 s on 4 vCPUs (AMD EPYC)."]}}